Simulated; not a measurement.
{"property": "XPS core-level shifts at a defect", "host": "α-Al₂O₃", "formula": "Al2O3", "space_group": "R-3c", "defect": "an interstitial Au", "symbol": "Au_i(+1)", "charge": 1, "series": ["Core-level shifts of Au in α-Al₂O₃", "Core-level shifts of the host's atoms around an interstitial guest in α-Al₂O₃"], "method": "Every value is calculated by DFT, and not measured, in the plane-wave PAW program VASP 6.6.1. The cell has 190 sites, on a lattice from r²SCAN in our DFT code, with one mean-value k-point, a cutoff of 410 eV and the PAW files Al_GW, Au and O. The start is the lowest state of this charge in an earlier search of many sites, shapes and spins, in r²SCAN and HSE06. Its relaxation is in the meta-GGA r²SCAN, as a closed shell. That state's bonds, charges and core levels are used to choose at most three atoms, within 5.5 Å of the defect. On that structure, r²SCAN, the screened hybrid HSE06 and the GGA PBEsol give each one's binding energy as the difference of two total energies (ΔSCF), without and with a whole core hole. Its electron leaves the cell, the valence electrons relax, and the atoms and the other core electrons are held. The hole has no spin, and there is no spin–orbit coupling. Such an energy holds a constant of the PAW file, so only its shift is given, from a reference in the same supercell. Our own code aligns each cell with the perfect one by its far atoms' core levels, and takes out the potential of a charged defect's images, as Kumagai and Oba's point charges (Phys. Rev. B 89, 195205) in the crystal's calculated static permittivity. Bader charges are from critic2, with the smooth valence density summed in the whole density's basins, so they can differ from all-electron ones. The warm-ups start from neutral atoms' density, which in a charged cell draws a harmless warning from VASP's mixer (BRMIX).", "definitions": "A positive shift is to a higher binding energy. It's that between two peaks of one sample, with one Fermi level, in the limit of few defects. A defect that moves the Fermi level also moves all the peaks together, which isn't counted. A charged defect's own potential is counted, with no screening by free carriers or by a nearby defect of the other sign. The initial-state part is from the Kohn–Sham core level in the ground state, and the screening part is the rest, which is negative where the electrons screen the hole better than at the reference. The final state is the one that an SCF with a closed shell reached, and there are no satellites, widths or intensities. Few atoms lie beside a dilute defect, so a shift doesn't show that its peak could be seen. A small v is a vacancy.", "lab_check": "This method missed its lab check, whose mark was a mean miss of 25%. On 36 shifts of a host's atom with one or two known bonds changed, r²SCAN's mean miss was 0.63 eV, or 56% of the measured shifts' mean size (59% in HSE06 and 52% in PBEsol). Of the 34 that were measured at 0.3 eV or more, it gave 33 the right sign and 1 almost no shift, but it gave the smaller shift of Si–H in silicon the wrong sign. All are lines of O, C, Si, Ge or As, so no metal's line was checked, and none was measured at a lone defect in a bulk crystal. They are of the same bond at a surface, at an interface or in a film, where its strain, screening and charge differ. Our shift was too large in 13 of the 14 where our defect was charged (mostly O–H), and too small in 15 of the 22 where it was neutral. On 6 shifts between two forms of a guest, mostly in heavily doped or implanted samples, r²SCAN's mean miss was 2.55 eV (89%), with every sign right. Most of that miss is from two shifts in SiO₂ between forms of opposite charge, which it made about 2.5 times too large.", "known_error": "In our tests in r²SCAN, a cell about twice as large moved 35 shifts at 16 charged defects by a mean 0.02 eV (1.5% of their mean size) and at most 0.08, and 12 shifts at 6 neutral ones by a mean 0.04 eV (6%) and at most 0.15, at a deep defect in silicon. A cutoff of 600 eV with harder PAW files for the light elements moved 20 shifts by a mean 0.01 eV (0.7%). Like atoms' core levels in the perfect cells differ by up to 0.04 eV, and mostly by under 0.01, so a shift of under 0.1 eV means little. Searching 47 defects again, with three times the random moves, found a state that was over 0.1 eV lower at 5 of their 154 stable charges (3%), all in oxides.", "notes": ["Au's PAW file holds its 5s and 5p shells frozen. It wasn't tested, but in our tests on gas molecules such files made W's and Pt's 4f shifts 31 and 4% larger than all-electron ΔSCF's in PySCF.", "In our tests on a few gas molecules, the frozen core of this PAW file for Al put two Al 2p shifts a mean 0.15 eV (12%) off all-electron ΔSCF's in PySCF."], "lines": [{"line": "Au 4f", "atom": "Au2", "which": "the defect's own Au", "neighbours_in_r²SCAN": "4 O at 2.03 to 2.61 Å", "Bader_charge_in_r²SCAN_e": 0.42, "against": "the line of Au_Al(-2) in the same crystal", "shift_eV": {"r²SCAN": 1.31, "HSE06": 1.3, "PBEsol": 1.29}, "agreement_between_methods": "The three methods agree on the sign. They span 0.02 eV, or 2% of their mean size.", "parts_in_r²SCAN_eV": {"initial_state": 1.34, "screening": -0.03}, "alignment_and_images_included_in_r²SCAN_eV": 1.1, "reference_sites_in_r²SCAN": [{"neighbours": "6 O at 2.09 to 2.67 Å", "Bader_charge_e": 0.41}]}, {"line": "Al 2p", "atom": "Al1", "which": "part of the defect itself, on no site of Al's own or sharing one", "neighbours_in_r²SCAN": "6 O at 1.80 to 1.94 Å and 2 Al at 2.31 to 2.32 Å", "Bader_charge_in_r²SCAN_e": 2.48, "against": "the line of Al in the perfect crystal", "shift_eV": {"r²SCAN": 0.69, "HSE06": 0.67, "PBEsol": 0.65}, "agreement_between_methods": "The three methods agree on the sign. They span 0.04 eV, or 6% of their mean size.", "parts_in_r²SCAN_eV": {"initial_state": 0.87, "screening": -0.18}, "alignment_and_images_included_in_r²SCAN_eV": 0.48, "reference_sites_in_r²SCAN": [{"neighbours": "6 O at 1.86 to 1.97 Å", "Bader_charge_e": 2.51}]}, {"line": "O 1s", "atom": "O9", "which": "the O whose bonds the defect changes most, or one of several such, which is on or near a site of its own, 2.0 Å from the nearest part of the defect", "neighbours_in_r²SCAN": "3 Al at 1.77 to 1.87 Å, 1 Au at 2.03 Å and 1 O at 2.29 Å", "Bader_charge_in_r²SCAN_e": -1.51, "against": "the line of O in the perfect crystal", "shift_eV": {"r²SCAN": -0.43, "HSE06": -0.4, "PBEsol": -0.33}, "agreement_between_methods": "The three methods agree on the sign. They span 0.10 eV, or 26% of their mean size.", "parts_in_r²SCAN_eV": {"initial_state": -0.12, "screening": -0.31}, "alignment_and_images_included_in_r²SCAN_eV": 0.46, "reference_sites_in_r²SCAN": [{"neighbours": "4 Al at 1.86 to 1.97 Å", "Bader_charge_e": -1.67}]}], "structure_in_r²SCAN": {"shape": "One Al lies between the sites, with 6 O at 1.80 to 1.94 Å and 2 Al at 2.31 to 2.32 Å. One Au lies 0.71 Å from a 6-fold site of Al, with 4 O at 2.03 to 2.61 Å. Those two atoms are 3.01 Å apart.", "largest_force_eV_per_Å": 0.02, "triplet_above_the_closed_shell_at_this_structure_and_k_point_eV": 4.04, "nearest_and_most_shifted_atoms": {"columns": "atom, x, y and z (Å from the defect's middle), Bader charge (e), and initial-state shift (eV; Al 2p, Au 4f and O 1s) from its own site in the perfect crystal, or for one of the defect's own atoms from its reference", "rows": ["Al1 -0.013 -1.424 -0.482 +2.48 +0.87", "Au2 0.013 1.424 0.483 +0.42 +1.34", "O3 -1.005 -0.465 0.671 -1.61 +1.00", "O4 0.745 -0.197 -1.622 -1.67 +0.76", "O5 1.495 -1.416 0.590 -1.70 +1.41", "O6 -1.543 -1.518 -1.544 -1.70 +1.36", "O7 0.790 -2.765 -1.529 -1.69 +1.30", "O8 -0.720 -2.882 0.579 -1.70 +1.27", "O9 -0.969 3.192 0.630 -1.51 -0.12", "O10 2.043 1.108 0.664 -1.53 +0.16", "Al11 0.015 -1.442 -2.788 +2.49 +0.45", "Al12 -0.011 -1.490 1.841 +2.49 +0.64", "O13 0.752 2.654 -1.694 -1.63 -0.68", "O14 -1.561 1.262 -1.698 -1.63 -0.55", "O15 0.925 2.715 2.785 -1.67 +0.27", "Al16 -2.414 0.024 -0.742 +2.51 +0.57", "Al17 2.426 -2.867 -0.211 +2.51 +0.76"]}, "references": {"Au_Al(-2)": "One Au lies 0.68 Å from a 6-fold site of Al, with 6 O at 2.09 to 2.67 Å."}, "primitive_cell_Å": ["-4.7596 0.0000 0.0000", "2.3798 -4.1219 0.0000", "-2.3798 1.3740 4.3321"], "supercell_matrix": [[-2, -3, -1], [0, 2, -1], [3, 0, -1]], "nearest_image_Å": 12.7}, "run_times": ["r²SCAN relaxation in VASP, with core levels and a triplet's single point, 2 runs (190 to 191 atoms): 481 to 860 s each on 16 vCPUs (AMD EPYC, Intel Xeon).", "r²SCAN relaxation of the perfect cell in VASP, with core levels and Bader charges (190 atoms): 284 s on 16 vCPUs (AMD EPYC).", "r²SCAN single point in VASP, and its Bader charges in critic2, 3 runs (190 to 191 atoms): 226 to 272 s each on 16 vCPUs (AMD EPYC, Intel Xeon).", "r²SCAN single points without a core hole and with each, in VASP, from a semilocal warm-up, 4 runs (190 to 191 atoms): 305 to 787 s each on 16 vCPUs (AMD EPYC).", "HSE06 single point without a core hole, in VASP, from a semilocal warm-up, 3 runs (190 to 191 atoms): 790 to 979 s each on 16 vCPUs (AMD EPYC, Intel Xeon).", "HSE06 single point with a core hole, in VASP, from a semilocal warm-up, 6 runs (190 to 191 atoms): 842 to 1,417 s each on 16 vCPUs (AMD EPYC, Intel Xeon).", "PBEsol single points without a core hole and with each, in VASP, from a semilocal warm-up, 4 runs (190 to 191 atoms): 177 to 494 s each on 16 vCPUs (AMD EPYC).", "PBEsol single point without a core hole, in VASP, from a semilocal warm-up (190 atoms): 63 s on 16 vCPUs (Intel Xeon)."]}